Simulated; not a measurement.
{"formula": "BaSi(PO4)2", "space_group": "C2/m", "property": "point defect", "of": {"defect": "interstitial Ba"}, "method": {"name": "HSE06 supercell at one k-point, with the atoms held where r²SCAN left them after a search in PBEsol, and corrected for its size", "program": "VASP 6.6.1, with our DFT code for the band gap and the permittivities, and pydefect 0.10.1 for the correction", "known_error": "This sort of defect wasn't checked systematically, but donors' levels deeper than 0.1 eV were 0.3 eV from measured ones on average, and anion vacancies' 0.5 eV."}, "notes": ["Charges from +2 to −4 were calculated, in a supercell of 96 atoms whose images lie 10.5 Å apart. There, at one mean-value k-point, away from Γ, VASP relaxed 19 defect structures with PBEsol, and then, with r²SCAN, the best at each charge that the defect held. A relaxation stops, often at its first step in the second functional, once it is predicted to gain under 4 meV more in the first or 8 meV in the second, and that gain is counted. One that runs out of steps may have up to 50 meV left. The size correction (after Kumagai and Oba) uses a static permittivity of 7.1 to 9.3 by axis.", "Only its likeliest places were calculated, so a lower one may have been missed. Only the nearest neighbours are listed, so longer bonds may be left out.", "The remaining notes are on the crystal's structure and ground state.", "The gap in r²SCAN is typically 20 to 30% too narrow, by our tests."], "caution": "Some of these results are doubtful; see the notes after them.", "structure": {"cell": {"a": 7.902, "b": 4.974, "c": 7.658, "beta": 94.73}, "sites": [["Ba", "2a", 0, 0, 0], ["Si", "2c", 0, 0, 0.5], ["P", "4i", 0.3658, 0, 0.6909], ["O", "4i", 0.2171, 0, 0.5524], ["O", "4i", 0.3203, 0, 0.8793], ["O", "8j", 0.0233, 0.2478, 0.3348]], "relaxed_in": "r²SCAN", "starting_structure": "a calculated one from the Open Quantum Materials Database"}, "values": {"host_band_gap_eV": 7.39, "stable_charges": [2, 0], "further_charges_may_be_stable": true, "transition_levels": [{"charges": "+2/0", "above_valence_band_eV": 5.22, "below_conduction_band_eV": 2.17}]}, "ground_state": {"method": "r²SCAN", "program": "our DFT code", "energy_above_hull_meV_per_atom": 0, "magnetic_order": "none"}, "notes_on_the_results": {"notes": ["VASP then ran HSE06 on seven of the defect's structures and on the perfect cell, with the atoms held. Those are the states that were stable in r²SCAN or might become so, and the hybrid hasn't tested any other charge. The valence-band top is the perfect cell's highest level, moved by r²SCAN's step from its k-point to the true top, and the gap of 7.4 eV is HSE06's by our DFT code.", "The study in r²SCAN has these doubts. The closed shell at a charge of −2 came out unstable beside a stable open one, from whose structure it wasn't started. So a lower form or spin of it may have been missed, and its energy and levels aren't settled. A charge more negative than 0 would be unusual for this defect, and isn't counted. Whether a charge more negative than 0 is stable isn't known, since that turns on an energy that this method can't give. The hybrid ran only on its structures, so a level beside a charge of −1 and −2 isn't settled here either.", "As the Fermi level rises through the gap, the defect's charge seems to go from +2 to 0, then −1, then −4. (+2/0) lies 5.22 eV above the valence-band top and 2.17 eV below the conduction-band bottom. It takes more than one electron at once (negative U), and there the charge +1 lies 0.91 eV higher. (0/−1) isn't settled, and came out 6.54 eV above the valence-band top and 0.85 eV below the conduction-band bottom. (−1/−4) isn't settled, and came out 7.03 eV above the valence-band top and 0.37 eV below the conduction-band bottom. It takes more than one electron at once, but there the charge −2 lies 0.09 eV higher and −3 lies 0.05 eV higher, so near that a negative U isn't shown.", "Counting from the valence-band top, the study from r²SCAN's energies, in the same gap, has (+2/0) at 5.18 eV; (0/−1) at 6.52 eV; (−1/−3) at 6.93 eV; (−3/−4) at 7.04 eV. Not all of that study's levels are settled.", "At a charge of +2, it has 8 O at 2.44 to 2.81 Å. At a charge of 0, it has 8 O at 2.35 to 2.86 Å, and one O atom has moved 2.0 Å off its site. At a charge of −1, with one unpaired electron and 51% of the atoms' spin on one P, it has 5 O at 2.33 to 2.84 Å, and one O atom has moved 1.3 Å away from it. At a charge of −4, it has 6 O at 2.42 to 2.88 Å, and 2 O atoms have moved 1.7 to 2.1 Å off their sites.", "At a charge of −1 or −4 the defect has more electrons than its kind usually holds. The extra electrons may be trapped on the host's atoms beside it, and no run shows whether they would be lower if trapped far away.", "HSE06 often makes so wide a gap too narrow, by a few tenths of an eV or, in the widest, by over 2 eV, so levels may lie further from one edge or both than is given, and one just inside the true gap may be missed."]}, "run_times": {"this_property": ["Our DFT code, r²SCAN single point (12 atoms, 64 k-points): 7 s on 4 vCPUs (AMD EPYC).", "Our DFT code, HSE06 single point with band energies (12 atoms, 36 k-points, bands at 2 k-points): 30 s on 16 vCPUs (AMD EPYC).", "Our DFT code, r²SCAN single point with band energies (12 atoms, 147 k-points, bands at 4 k-points): 12 s on 4 vCPUs (AMD EPYC).", "Our DFT code, r²SCAN DFPT Γ-point phonons, permittivity and Born charges with their ground state (12 atoms, 64 k-points, further k-points of its own for the field's response): 18 s on 16 vCPUs (AMD EPYC).", "pydefect, finite-size charge corrections, 28 runs: 2 to 3 s each on 4 vCPUs (AMD EPYC), summing to 66 s.", "Its runs, timed or not, include those on the perfect crystal, and the semilocal search for the defect's structures."]}}